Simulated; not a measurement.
{"formula": "Na5PS4F2", "space_group": "Amm2", "property": "relaxed structure and formation energy", "method": {"name": "r²SCAN", "program": "dft", "known_error": "On compounds other than oxides and halides in our tests, it missed measured formation enthalpies by 0.06 eV per atom and volumes by 1.6% on average. Its competing phases and elements may have used any of our builds. Put on one zero, their energies agreed within 0.13 meV per atom in nine of ten, but about one magnetic run in fifty ended in another state."}, "notes": ["A learned potential took the relaxation's first steps, and DFT finished it. No distortion of lower symmetry was looked for, except any that an order of spins or orbitals brings, so the crystal may be unstable against one.", "The hull is built from a list of measured and predicted phases of these elements, in the same method. Most of those were relaxed by a learned potential and then loosely by DFT, which in a few left the potential's cell as it was.", "A label such as Na1 counts that element's sites, in the structure's order.", "Our list of phases has no other structure of this formula, so none was compared.", "The gap in r²SCAN is typically 20 to 30% too narrow, by our tests."], "structure": {"cell": {"a": 7.273, "b": 10.63, "c": 6.154}, "sites": [["Na", "2a", 0, 0, 0], ["Na", "8f", 0.2162, 0.2144, 0.3815], ["P", "2b", 0.5, 0, 0.8698], ["S", "4c", 0.266, 0, 0.6815], ["S", "4e", 0.5, 0.1542, 0.0686], ["F", "4d", 0, 0.1957, 0.1212]], "relaxed_in": "r²SCAN", "before_relaxation": {"source": "a calculated one, made by putting other elements into a structure from the Materials Project or the Crystallography Open Database and relaxing it with the learned potential PET-OMat", "space_group": "Amm2", "cell": {"a": 7.319, "b": 10.94, "c": 6.177}, "sites": [["Na", "2a", 0, 0, 0], ["Na", "8f", 0.2199, 0.2109, 0.3889], ["P", "2b", 0.5, 0, 0.8656], ["S", "4c", 0.2667, 0, 0.6773], ["S", "4e", 0.5, 0.1508, 0.0653], ["F", "4d", 0, 0.1942, 0.1276]]}}, "values": {"formation_energy_eV_per_atom": -1.649, "energy_above_hull_meV_per_atom": 38, "cohesive_energy_eV_per_atom": 3.51, "band_gap_eV": 2.92, "gap_is_direct": false, "least_direct_gap_eV": 3.0, "density_g_per_cm3": 2.18, "volume_Å3_per_atom": 19.82, "magnetic_order": "none", "dimensions_of_bonding": 3, "is_polar": true, "nearest_neighbours_Å": {"P–S": 2.05, "Na–F": 2.21}, "neighbours": {"Na1": "2 F at 2.21 Å (141° apart) and 2 S at 2.75 Å [NaF₂S₂, with angles of 89, 104 and 141°]", "Na2": "2 F at 2.25 and 2.36 Å (91° apart) and 3 S (1 at 2.75, 1 at 2.89 and 1 at 2.96 Å) [1 more S at 3.30 Å]", "P": "4 S (2 at 2.05 and 2 at 2.06 Å)", "S1": "1 P at 2.06 Å and 3 Na (1 at 2.75 and 2 at 2.96 Å)", "S2": "1 P at 2.05 Å and 4 Na (2 at 2.75 and 2 at 2.89 Å)", "F": "5 Na (1 at 2.21, 2 at 2.25 and 2 at 2.36 Å)"}, "shortest_distances_of_other_pairs_Å": {"Na–Na": 3.14}, "lowest_mixture_of_other_formulas": [{"formula": "Na3PS4", "space_group": "P-42_1c", "share_of_atoms": 0.667, "formation_energy_eV_per_atom": -1.055, "structure_is_from": "the Materials Project"}, {"formula": "NaF", "space_group": "Fm-3m", "share_of_atoms": 0.333, "formation_energy_eV_per_atom": -2.951, "structure_is_from": "the Materials Project"}], "energy_above_that_mixture_meV_per_atom": 38}, "notes_on_the_results": {"notes": ["Through its 2 S and 2 F, Na1 shares corners with 12 Na (Na–F/S–Na 100 to 111°) and 2 P. Through its 3 S and 2 F, Na2 shares edges with 4 Na, and corners with 8 Na (Na–F/S–Na 100 to 151°) and 3 P. Through its 4 S, P shares corners with 14 Na.", "The formation energy is relative to bcc Na, black P (measured enthalpies usually start from red P or else from white P, which lies higher), orthorhombic S₈ and F₂ molecules.", "No moments survive from a start with parallel spins.", "The band gap is indirect, from the zone-boundary point k = (0.5, 1, 0) to a point near k = (0, 1, 0.2). The least direct gap lies at a point near k = (0, 1, 0.17). Here k is in the reciprocal axes of the conventional cell."]}, "run_times": {"relaxation_and_ground_state": ["The learned potential PET-MAD, first guess at the structure, which DFT may not use (12 atoms): 10 s on 4 vCPUs (Intel Xeon).", "r²SCAN single point, 2 runs (12 atoms): 19 s (48 k-points, spin-polarised) and 27 s (180 k-points) on 4 vCPUs (Intel Xeon).", "r²SCAN relaxation (12 atoms, 48 k-points, 5 steps): 20 s on 4 vCPUs (Intel Xeon).", "r²SCAN single point with band energies, 2 runs (12 atoms, 48 k-points): 20 s (bands at 22 k-points) and 33 s (bands at 70 k-points) on 4 vCPUs (Intel Xeon).", "Together these used 8.6 vCPU-minutes."]}}